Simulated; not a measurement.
{"formula": "In3CrF6", "space_group": "R-3", "property": "surface energy and band edges", "of": {"face": "(1 2 -3 2)", "termination": "In, with F (out of InF2) at 0.51 Å, F at 0.77 Å, InF (out of InF2) at 1.32 Å, 2 F at 1.52 Å and F at 2.04 Å beneath it as cut"}, "method": {"name": "r²SCAN+U (U = 1 eV on Cr) on a slab, with HSE06 for the band edges that are marked so", "program": "dft", "known_error": "Magnets with a gap are untested, and on ten faces of other crystals ionisation energies were on average 0.8 eV too low in r²SCAN and 0.4 eV off in HSE06, and up to 1.7 and 1.1 too low. No slab in those tests had a U."}, "notes": ["The slab was started in the crystal's magnetic order, and no other was tried at the face.", "The moments are sizes, for each element's outermost atoms, however deep those lie. Each is within a sphere whose radius is about 0.4 of its atom's shortest bond, so a change in that bond at the face changes the value by that alone.", "The cut isn't flat, but goes round some atoms.", "The cut breaks 4.9 In–F (2.30 to 2.45 Å) bonds per nm², besides 8.2 In–F (2.74 to 2.85 Å) contacts, for the two new faces together.", "With a U, the d or f electrons at a face may have several states, and no other was sought.", "The slab is bare and stoichiometric. A learned potential (PET-OMat) chose its cut and starting positions, from which r²SCAN+U relaxed it, with its middle held. A reconstruction may have been missed.", "The remaining notes are on the crystal's structure and ground state.", "In our tests on five chlorides and bromides, the gap in r²SCAN with a U was up to 1.5 eV too narrow. We have tested no fluoride, whose gap may be several eV too narrow.", "r²SCAN+U can choose the wrong magnetic order, or give one to a crystal that really has none."], "caution": "Some of these results are doubtful; see the notes after them.", "values": {"surface_energy_J_per_m2": 0.16, "ionisation_energy_eV": 5.1, "electron_affinity_eV": 3.59, "ionisation_energy_hse06_eV": 5.23, "electron_affinity_hse06_eV": 3.11, "gap_at_face_eV": 1.51, "tensile_surface_stress_averaged_over_directions_N_per_m": 0.3, "outer_atoms_move_out_from_slab_middle_A": {"In": -0.24}, "moment_within_spheres_of_topmost_atoms_μB": {"Cr": 2.38}, "their_moment_within_spheres_in_the_crystal_μB": {"Cr": 2.42}}, "structure": {"cell": {"a": 8.914, "c": 14.353}, "sites": [["In", "18f", 0.0294, 0.2395, 0.2502], ["Cr", "3a", 0, 0, 0], ["Cr", "3b", 0, 0, 0.5], ["F", "18f", 0.0898, 0.2071, 0.5738], ["F", "18f", 0.0991, 0.8951, 0.9223]], "relaxed_in": "r²SCAN+U (U = 1 eV on Cr)", "starting_structure": "a calculated one from the Alexandria database", "slab": {"atoms": 120, "thickness_A": 16.2, "surface_cell": {"a": 10.86, "b": 11.35, "gamma": 81.0}}}, "ground_state": {"method": "r²SCAN+U", "program": "dft", "energy_above_hull_meV_per_atom": 20, "magnetic_order": "ferromagnetic", "kind_of_order_is_decided_in_this_method": false}, "notes_on_the_results": {"notes": ["Relaxing moves In atoms by up to 1.4 Å, so the values are of a face that has rearranged, and may no longer end as it was cut.", "The remaining notes are on the crystal's structure and ground state.", "The magnetic order is undecided, since the lowest states are too close to rank with confidence.", "The gap depends on the order: in r²SCAN+U and on the same k-points, another state, with opposed spins and no net moment, has a gap that is 0.18 eV wider."]}, "run_times": {"this_property": ["The learned potential PET-OMat, first guess at the structure, which DFT may not use (20 atoms): 8 s on 4 vCPUs (AMD EPYC).", "The learned potential PET-OMat, screening and relaxations of candidate slabs, 4 runs: from 2.0 min (at most 96 atoms, 1 face) to 8.5 min (at most 96 atoms, 13 faces) on 16 vCPUs (AMD EPYC), summing to 19 min.", "r²SCAN+U relaxation in a fixed cell, 10 runs (spin-polarised, cell with vacuum): from 50 s (40 atoms, 6 k-points, 7 steps) to 5.5 min (120 atoms, 4 k-points, 11 steps) on 16 vCPUs, summing to 26 min.", "r²SCAN+U single point, 14 runs (spin-polarised): from 14 s (40 atoms, 4 k-points, cell with vacuum) to 3.0 min (120 atoms, 4 k-points, cell with vacuum) on 16 vCPUs, summing to 14 min.", "r²SCAN+U single point, 2 runs (20 atoms, spin-polarised): 21 s (36 k-points) and 56 s (45 k-points) on 4 vCPUs.", "r²SCAN+U single point with band energies, 4 runs (spin-polarised, cell with vacuum): from 3.1 min (100 atoms, 6 k-points, bands at 17 k-points) to 5.5 min (120 atoms, 4 k-points, bands at 14 k-points) on 16 vCPUs, summing to 18 min.", "r²SCAN+U single point with band energies (20 atoms, 3×3×3 k-mesh, bands at 1 k-point, spin-polarised): 10 s on 4 vCPUs (AMD EPYC).", "HSE06 single point with band energies (20 atoms, 3×3×3 k-mesh, bands at 4 k-points, spin-polarised): 51 s on 16 vCPUs (AMD EPYC).", "HSE06 single point, 3 runs (4 k-points, spin-polarised, cell with vacuum): from 3.0 min (60 atoms) to 18 min (80 atoms) on 16 vCPUs, summing to 25 min.", "Together these used 27 vCPU-hours.", "These runs were for 6 cuts of its faces together."]}}